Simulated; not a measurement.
{"formula": "Fe3V2W(PO4)6", "space_group": "R3", "property": "relaxed structure and formation energy", "method": {"name": "r²SCAN+U (U = 2.5 eV on Fe, 1 eV on V and 3 eV on W)", "program": "dft", "known_error": "On oxides and halides with a U in our tests, it missed measured formation enthalpies by 0.03 eV per atom and volumes by 1% on average. Its competing phases and elements may have used any of our builds. Put on one zero, their energies agreed within 0.13 meV per atom in nine of ten, but about one magnetic run in fifty ended in another state."}, "notes": ["A learned potential took the relaxation's first steps, and DFT finished it. No distortion of lower symmetry was looked for, except any that an order of spins or orbitals brings, so the crystal may be unstable against one.", "The values with spin–orbit coupling rest on a further run, with no atom moved and the spins started along c. All the others leave it out.", "The hull is built from a list of measured and predicted phases of these elements, in the same method. Most of those were relaxed by a learned potential and then loosely by DFT, which in a few left the potential's cell as it was.", "The energies of the metals with a U, and of O₂, F₂ and Cl₂, each have a shift that is fitted to measured formation enthalpies.", "A label such as Fe1 counts that element's sites, in the structure's order.", "The formation energy is relative to Fe's fitted energy, V's fitted energy, W's fitted energy, black P (measured enthalpies usually start from red P or else from white P, which lies higher) and O₂'s fitted energy.", "The formation energy isn't corrected for spin–orbit coupling.", "The gap in r²SCAN+U may be too narrow, but a U on Mo or W can also open a gap in a crystal that is really a metal.", "The magnetic orders were compared without spin–orbit coupling, which is strong on W, and can change which is lowest.", "r²SCAN+U can choose the wrong magnetic order, or give one to a crystal that really has none."], "caution": "Some of these results are doubtful; see the notes after them.", "structure": {"cell": {"a": 8.618, "c": 20.6}, "sites": [["Fe", "3a", 0, 0, 0], ["Fe", "3a", 0, 0, 0.2128], ["Fe", "3a", 0, 0, 0.4996], ["V", "3a", 0, 0, 0.3567], ["V", "3a", 0, 0, 0.8572], ["W", "3a", 0, 0, 0.7128], ["P", "9b", 0.005, 0.7113, 0.1054], ["P", "9b", 0.0365, 0.3689, 0.271], ["O", "9b", 0.0095, 0.198, 0.667], ["O", "9b", 0.0134, 0.8318, 0.7772], ["O", "9b", 0.0203, 0.1856, 0.2824], ["O", "9b", 0.1366, 0.668, 0.8338], ["O", "9b", 0.1413, 0.6741, 0.711], ["O", "9b", 0.1439, 0.4665, 0.2123], ["O", "9b", 0.1665, 0.4827, 0.5982], ["O", "9b", 0.1673, 0.6843, 0.0983]], "relaxed_in": "r²SCAN+U (U = 2.5 eV on Fe, 1 eV on V and 3 eV on W)", "before_relaxation": {"source": "a calculated one from the Alexandria database", "space_group": "R3", "cell": {"a": 8.675, "c": 21.178}, "sites": [["Fe", "3a", 0, 0, 0], ["Fe", "3a", 0, 0, 0.2097], ["Fe", "3a", 0, 0, 0.4991], ["V", "3a", 0, 0, 0.3549], ["V", "3a", 0, 0, 0.8574], ["W", "3a", 0, 0, 0.7103], ["P", "9b", 0.0049, 0.7117, 0.1041], ["P", "9b", 0.0365, 0.3688, 0.2692], ["O", "9b", 0.0053, 0.1978, 0.6644], ["O", "9b", 0.0149, 0.8332, 0.775], ["O", "9b", 0.0213, 0.185, 0.2782], ["O", "9b", 0.1383, 0.6705, 0.8313], ["O", "9b", 0.1401, 0.6716, 0.7107], ["O", "9b", 0.1416, 0.4692, 0.2114], ["O", "9b", 0.1674, 0.4829, 0.5987], ["O", "9b", 0.1679, 0.685, 0.0987]]}}, "values": {"formation_energy_eV_per_atom": -2.3, "energy_above_hull_meV_per_atom": 61, "band_gap_eV": 0.83, "gap_is_direct": true, "least_direct_gap_eV": 0.83, "density_g_per_cm3": 3.85, "volume_Å3_per_atom": 12.27, "magnetic_order": "ferrimagnetic", "kind_of_order_is_decided_in_this_method": true, "net_moment_μB_per_formula_unit": 4.0, "band_gap_with_spin_orbit_eV": 0.72, "dimensions_of_bonding": 3, "is_polar": true, "nearest_neighbours_Å": {"P–O": 1.5, "Fe–O": 1.92, "W–O": 1.92, "V–O": 2.15}, "neighbours": {"Fe1, Fe2 and Fe3": "6 O at 1.92 to 2.09 Å [FeO₆ octahedron, angles 78 to 99°]", "V1": "6 O at 2.16 Å", "V2": "6 O (3 at 2.15 and 3 at 2.24 Å)", "W": "6 O (3 at 1.92 and 3 at 2.01 Å) [WO₆ octahedron, angles 81 to 98°]", "P1 and P2": "4 O at 1.50 to 1.60 Å", "O1": "1 P at 1.57 Å and 1 W at 1.92 Å (P–O–W 154°)", "O2": "1 P at 1.60 Å, 1 W at 2.01 Å and 1 V at 2.24 Å", "O3, O7 and O8": "1 P at 1.53 to 1.54 Å, 1 Fe at 2.06 to 2.09 Å and 1 V at 2.15 to 2.16 Å", "O4, O5 and O6": "1 P at 1.50 to 1.51 Å and 1 Fe at 1.92 to 1.94 Å (P–O–Fe 151 to 155°)"}, "shortest_distances_of_other_pairs_Å": {"Fe–V": 2.94, "V–W": 2.98}, "lowest_mixture_of_other_formulas": [{"formula": "Fe7(P2O7)4", "space_group": "C222_1", "share_of_atoms": 0.398, "formation_energy_eV_per_atom": -2.24}, {"formula": "VPO4", "space_group": "Cmcm", "share_of_atoms": 0.333, "formation_energy_eV_per_atom": -2.574, "structure_is_from": "the Materials Project"}, {"formula": "Fe2P2O7", "space_group": "P2_1/c", "share_of_atoms": 0.102, "formation_energy_eV_per_atom": -2.231, "structure_is_from": "the Materials Project"}, {"formula": "W2O4(PO4)", "space_group": "P2_12_12_1", "share_of_atoms": 0.102, "formation_energy_eV_per_atom": -2.293, "structure_is_from": "the Materials Project"}, {"formula": "WO(PO4)", "space_group": "P2_12_12_1", "share_of_atoms": 0.065, "formation_energy_eV_per_atom": -2.329, "structure_is_from": "the Materials Project"}], "energy_above_that_mixture_meV_per_atom": 61}, "notes_on_the_results": {"notes": ["Through its 6 O, each Fe shares a face with 1 V, and corners with 6 P. Through its 6 O, V1 shares faces with 2 Fe, and corners with 6 P. Through its 6 O, V2 shares faces with 1 Fe and 1 W, and corners with 6 P. Through its 6 O, W shares a face with 1 V, and corners with 6 P. Through its 4 O, each P shares corners with 3 Fe, 2 V and 1 W.", "No other structure of this formula was found to lie lower.", "Occupations of the d shells' natural orbitals, out of 1 for each spin, with U = 2.5 eV on Fe and 1 eV on V and 3 eV on W: Fe1, majority 1.00, 0.99 × 4 and minority 0.21 × 2, 0.10 × 2, 0.09; Fe2, majority 1.00, 0.99 × 4 and minority 0.20 × 2, 0.11, 0.10 × 2; Fe3, majority 1.00, 0.99 × 4 and minority 0.21 × 2, 0.11, 0.10 × 2; V1, majority 0.98 × 2, 0.90, 0.13 × 2 and minority 0.11 × 2, 0.03 × 3. Other sites are left out.", "The electrons with a U may settle in several states, and this is the lowest that a search found in this cell.", "The band gap is direct, at the zone-boundary point k = (0, 0.5, 1). Both edges of the gap belong to the minority spin. The conduction bands are as low at a point near k = (0.19, 0.22, 0.45), to within 0.01 eV. Here k is in the reciprocal axes of the conventional cell.", "Its band edges weren't searched for again with spin–orbit coupling, so its gap with that may be too wide."]}, "run_times": {"relaxation_and_ground_state": ["The learned potential PET-OMat, first guess at the structure, which DFT may not use (36 atoms): 12 s on 4 vCPUs (AMD EPYC).", "r²SCAN+U single point, 96 runs (spin-polarised): from 13 s (36 atoms, 3×3×3 k-mesh) to 95 s (72 atoms, 32 k-points, light settings) on 16 vCPUs (AMD EPYC), summing to 62 min.", "r²SCAN+U single point, 2 runs (36 atoms, 16 k-points, spin-polarised, light settings): 22 to 26 s each on 4 vCPUs (AMD EPYC).", "r²SCAN+U search for the lowest filling of the orbitals, 2 runs (36 atoms, 9 k-points, spin-polarised, light settings): 41 s to 6.0 min each on 4 vCPUs (AMD EPYC).", "r²SCAN+U relaxation, 3 runs (spin-polarised): from 39 s (36 atoms, 50 k-points, 6 steps) to 88 s (72 atoms, 25 k-points, 6 steps) on 16 vCPUs (AMD EPYC), summing to 2.8 min.", "r²SCAN+U single point (36 atoms, 50 k-points, light settings): 31 s on 16 vCPUs (AMD EPYC).", "r²SCAN+U relaxation, 2 runs (36 atoms): 3.1 min (98 k-points, 2 steps) and 8.2 min (50 k-points, 12 steps) on 16 vCPUs (AMD EPYC).", "r²SCAN+U single point with band energies, 3 runs (36 atoms, spin-polarised): from 29 s (3×3×3 k-mesh, bands at 14 k-points) to 98 s (98 k-points, bands at 72 k-points) on 16 vCPUs, summing to 3.0 min.", "r²SCAN+U+SOC single point with band energies (36 atoms, 3×3×3 k-mesh, bands at 14 k-points): 68 s on 16 vCPUs (AMD EPYC).", "Together these used 22 vCPU-hours."]}}